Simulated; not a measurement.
{"formula": "Sc4SnC2Bi", "space_group": "P-6m2", "property": "plasma frequency and Fermi velocity", "method": {"name": "r²SCAN", "program": "The DFT code and BoltzTraP2 26.3.1", "known_error": "In our tests on 28 metals, its plasma frequencies missed the measured ones by 13% in the median and were mostly too high, most of all in the magnets Fe and FeSn, at 1.7 and 2.6 times the measured."}, "notes": ["BoltzTraP2 interpolated the bands from 300 irreducible k-points. The sums over the Fermi surface are at 300 K, without spin–orbit coupling. The plasma frequency is Drude's, unscreened. All electrons are taken to have one mean free path λ, which isn't calculated. Correlations that make electrons heavier are left out."], "structure": {"cell": {"a": 3.412, "c": 14.706}, "sites": [["Sc", "2g", 0, 0, 0.3287], ["Sc", "2h", "1/3", "2/3", 0.1664], ["Sn", "1a", 0, 0, 0], ["C", "2i", "2/3", "1/3", 0.2506], ["Bi", "1d", "1/3", "2/3", 0.5]], "relaxed_in": "r²SCAN", "starting_structure": "a calculated one from the Open Quantum Materials Database"}, "values": {"plasma_frequency_eV": 4.43, "rms_fermi_velocity_1e5_m_per_s": 5.56, "resistivity_times_mean_free_path_1e-16_ohm_m2": 18.5, "lowest_plasma_frequency_eV": 1.03, "highest_plasma_frequency_eV": 5.38, "resistivity_times_mean_free_path_along_best_axis_1e-16_ohm_m2": 13.0, "resistivity_times_mean_free_path_along_worst_axis_1e-16_ohm_m2": 120}, "ground_state": {"method": "r²SCAN", "program": "dft", "energy_above_hull_meV_per_atom": 0, "magnetic_order": "none"}, "notes_on_the_results": {"notes": ["The plasma frequency is 5.38 eV in the ab plane and 1.03 along c, with a root mean square of 4.43. On their own k-mesh, these sums have 0.45 states per eV and atom at the Fermi level.", "The resistivity times λ is 13.0 × 10⁻¹⁶ Ω m² in the ab plane and 120 along c, with a harmonic mean of 18.5."]}, "run_times": {"this_property": ["r²SCAN single point with band energies, 2 runs (8 atoms, 432 k-points): 22 s (bands at 72 k-points) and 22 s (bands at 120 k-points) on 4 vCPUs (AMD EPYC).", "r²SCAN single point with band energies, 3 runs (8 atoms, 432 k-points): from 10 s (bands at 300 k-points) to 17 s (bands at 320 k-points) on 16 vCPUs (AMD EPYC), summing to 41 s.", "BoltzTraP2, band interpolation and Boltzmann transport, 3 runs (8 atoms, 5 bands): from 11 s (72 irreducible k-points) to 12 s (120 irreducible k-points) on 4 vCPUs (AMD EPYC), summing to 34 s.", "Together these used 16 vCPU-minutes."]}}